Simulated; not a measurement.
{"formula": "Rh2CoSn", "space_group": "I4/mmm", "property": "thermal expansion", "method": {"name": "the quasi-harmonic approximation to first order (Grüneisen's relation), by finite displacements in r²SCAN", "program": "The DFT code for the forces and stresses, with our own scripts for the phonons and their sums", "known_error": "In our test of r²SCAN on 24 metals, mostly elements, the mean coefficient near 300 K was typically 10% from the measured one, and nine in ten were within 27%, while along an axis r²SCAN and PBEsol differed by up to 7 × 10⁻⁶/K in seven metals, and by 17 in a layered one."}, "notes": ["The phonons are frozen waves at 3 special wavevectors, in supercells of up to 16 atoms, with the crystal pulled and pushed by up to 0.8%.", "The modes and the stiffness are kept as at 0 K, so above 300 K a real crystal's coefficient usually rises further than these do.", "The listed modes are at the volume of 0 K, and their Grüneisen parameters are for pressure from all sides. A single mode's is less sure than a group's, above all at a low frequency.", "In a metal the axes are much less sure than their mean.", "Left out are defects, melting and other changes of phase, and any anharmonicity beyond the modes' shift with strain.", "The spins are held in their order of 0 K at every temperature, so the change of volume as that order is lost, as in Invar, is left out too, as is their heat capacity.", "Heat's excitation of an ion's low-lying d or f levels isn't calculated, so where such levels are unequally filled the axes can be far off.", "In our test of r²SCAN on magnetic metals, the mean coefficient was 1% too high for Fe, 18% too high for Co, 19% too low for Ni (against values from memory), and 2.4 times the measured one for Cr, which is near its Néel point.", "A mean coefficient is over the directions, and at one temperature unless a range is named. The bulk moduli are Reuss's bound. Those at 0 and 300 K are the static lattice's at those temperatures' volumes, so they have only the softening that comes from swelling. The modes are grouped by frequency, and their Grüneisen parameters are weighted by heat capacity. Those, the thermal pressures and any compliances are at the volume of 0 K with zero-point motion, and the mean coefficient is the thermal pressure over three times the modulus there.", "Wavevectors q are in the reciprocal axes of the conventional cell.", "The values leave out spin–orbit coupling.", "The remaining notes are on the crystal's structure and ground state.", "r²SCAN puts the magnetic metals Cr, Fe and Co too low in energy beside many of their compounds, so one that has been made can seem unstable, most of all where that element is among its competing phases.", "r²SCAN can give a metal moments that are too large, or that the real one lacks, and can choose the wrong order."], "caution": "Some of these results are doubtful; see the notes after them.", "structure": {"cell": {"a": 4.29, "c": 6.389}, "sites": [["Rh", "4d", 0, 0.5, 0.25], ["Co", "2a", 0, 0, 0], ["Sn", "2b", 0, 0, 0.5]], "relaxed_in": "r²SCAN", "starting_structure": "a calculated one from the Materials Project"}, "values": {"mean_linear_expansion_at_300_K_1e-6_per_K": 19.3, "expansion_by_axis_at_300_K_1e-6_per_K": {"a": -1.3, "b": -1.3, "c": 61}, "thermal_pressure_by_axis_at_300_K_MPa_per_K": {"a": 5.2, "b": 5.2, "c": 6.3}, "compliances_at_0_K_per_TPa": null, "mean_linear_expansion_by_temperature_1e-6_per_K": {"100 K": 13.0, "200 K": 18.1, "300 K": 19.3, "400 K": null, "500 K": null, "700 K": null, "1000 K": null, "1300 K": null}, "mean_linear_expansion_from_300_to_1000_K_1e-6_per_K": null, "fully_quasi_harmonic_expansion_at_300_K_1e-6_per_K": null, "mean_gruneisen_parameter_at_300_K": 2.04, "mean_frequency_by_third_of_the_modes_cm-1": {"lowest": 97, "middle": 159, "highest": 209}, "gruneisen_parameter_by_third_of_the_modes": {"lowest": 1.6, "middle": 2.3, "highest": 2.4}, "part_of_mean_expansion_by_third_of_the_modes_1e-6_per_K": {"lowest": 5.1, "middle": 7.1, "highest": 7.1}, "thermal_pressure_at_300_K_MPa_per_K": 5.5, "zero_point_swelling_percent_of_volume": 0.46, "volume_at_300_K_Å3_per_atom": 14.94, "density_at_300_K_g_per_cm3": 10.65, "static_bulk_modulus_GPa": 198, "bulk_modulus_at_0_K_GPa": null, "bulk_modulus_at_300_K_GPa": null, "heat_capacity_at_constant_pressure_at_300_K_J_per_K_mol_atoms": 24.8, "specific_heat_at_300_K_J_per_g_K": 0.259, "electrons_part_of_heat_capacity_J_per_K_mol_atoms": 0.2, "calculated_wavevectors": [{"at": "q = (1/4, 0, 1/4)", "percent_of_zone": 25.0, "modes_as_cm-1_and_gruneisen_parameter": [[38, 0.6], [58, 1.9], [110, 2.0], [129, 2.0], [143, 2.1], [152, 2.3], [185, 2.62], [190, 2.55], [193, 2.2], [202, 2.27], [205, 2.3], [209, 2.39]]}, {"at": "q = (1/4, 0, 3/4)", "percent_of_zone": 25.0, "modes_as_cm-1_and_gruneisen_parameter": [[85, 1.2], [92, 1.7], [124, 2.3], [124, 1.7], [130, 2.3], [148, 2.0], [165, 2.5], [175, 2.3], [187, 2.28], [212, 2.26], [217, 2.37], [224, 2.47]]}, {"at": "q = (1/2, 1/4, 1/4)", "percent_of_zone": 50.0, "modes_as_cm-1_and_gruneisen_parameter": [[71, 0.6], [89, 1.4], [116, 1.6], [121, 2.3], [135, 2.2], [157, 2.1], [162, 2.3], [176, 2.4], [189, 2.31], [212, 2.35], [219, 2.33], [223, 2.48]]}]}, "ground_state": {"method": "r²SCAN", "program": "dft", "energy_above_hull_meV_per_atom": 15, "magnetic_order": "ferromagnetic"}, "notes_on_the_results": {"notes": ["As a check, another set that samples the zone more coarsely (3 special wavevectors, in supercells of up to 16 atoms) gives a mean coefficient of 19.8 × 10⁻⁶/K and a mean Grüneisen parameter of 2.06, both at 300 K. Along an axis the two sets' coefficients differ by up to 3.1 × 10⁻⁶/K. Both sets were chosen from the lattice alone, since none of the learned potentials could guide the choice.", "By 400 K its length along an axis has changed by over 1.7%, beyond which this first-order theory isn't trusted. At face value, and if the crystal stays solid, its mean coefficients in 10⁻⁶/K are 19.8 at 400 K, 20.0 at 500 K, 20.3 at 700 K, 20.4 at 1000 K, 20.5 at 1300 K and an average of 20.1 from 300 to 1000 K, none of which is counted as a result.", "The full quasi-harmonic approximation, which lets the crystal soften as it swells, runs away by 300 K. So the first-order values are less sure than usual, above all along an axis. Here the full approximation takes each frequency as a straight line in the strain. In our test on seven cubic crystals, a fifth to a third of its rise over the first-order value came from that simplification.", "In the coarser set of wavevectors, the Grüneisen parameters of the groups of modes differ by up to 0.06, and their mean frequencies by up to 1%.", "No mode at these wavevectors has a negative Grüneisen parameter.", "The bulk modulus changes far more steeply with the volume than a crystal's usually does. So only the static one is counted as a result, and the coefficients, which are divided by that at 0 K, are less sure.", "In DFT the crystal has no imaginary mode at the wavevectors that were calculated for these numbers, at the volume that it has at rest. The electrons are smeared by 0.25 eV, which can hide an instability that comes from states near the Fermi level. But in the learned potential PET-OMat, which relaxes the structure in place of DFT, the crystal doesn't keep its structure. None of the distortions that DFT tried, which a separate search in learned potentials chose and which were frozen in with nothing relaxed, lowers its energy by as much as 0.3 meV per atom. If it has a very soft mode after all, so few wavevectors miss what that adds.", "A separate calculation of its harmonic spectrum, by frozen waves, found no imaginary mode at its own wavevectors."]}, "run_times": {"this_property": ["The learned potential PET-OMat, relaxation (4 atoms): 10 s on 4 vCPUs (Intel Xeon).", "The learned potential PET-OMat, search for soft phonons and shears in small supercells, with nothing relaxed (4-atom unit cell, 18 irreducible q-points): 23 s on 4 vCPUs (Intel Xeon).", "The learned potential PET-MAD, search for soft phonons and shears in small supercells, with nothing relaxed (4-atom unit cell, 18 irreducible q-points): 31 s on 4 vCPUs (Intel Xeon).", "r²SCAN single point, 88 runs (spin-polarised): from 13 s (8 atoms, 768 k-points) to 1.8 min (16 atoms, 150 k-points) on 16 vCPUs, summing to 85 min.", "r²SCAN single point, 10 runs (4 atoms, 2,400 k-points, spin-polarised): 15 to 34 s each on 4 vCPUs (AMD EPYC), summing to 5.0 min.", "Together these used 23 vCPU-hours."]}}